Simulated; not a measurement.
{"formula": "Cs3OsN3", "space_group": "P6_3/m", "property": "refractive index and optical absorption", "method": {"name": "r²SCAN+rVV10 by independent particles, moved to HSE06's gap, without excitons, local fields, phonons or spin–orbit coupling", "program": "dft", "known_error": "In our tests on 54 crystals with direct gaps over 1.2 eV, it missed the refractive index measured below the gap by 3% on average, while Abbe numbers were about a quarter too high, and absorption near the edge was often only half the measured."}, "notes": ["If p, d or f levels of Os form a band edge, spin–orbit coupling mixes them, which can brighten a weak or forbidden transition, though not one that parity forbids, and can shrink the spread between polarisations.", "If this gap lies between the filled and the empty d levels of Os, excitations within that shell can absorb light far below it.", "The onsets share the error of HSE06's gap. In our tests on 13 compounds of Ru, Rh or Os without moments, to which it gave under 2.3 eV, HSE06's gap was always wider than the measured one, by 0.35 eV on average.", "The remaining notes are on the crystal's structure and ground state.", "The gap in r²SCAN+rVV10 is typically 20 to 30% too narrow, by our tests."], "values": {"refractive_index_at_long_wavelengths": 1.94, "electronic_permittivity": 3.75, "refractive_index_at_589_nm": 2.0, "refractive_index_at_589_nm_by_polarisation": {"across c": 2.07, "along c": 1.86}, "birefringence_at_long_wavelengths": 0.193, "birefringence_at_589_nm": 0.213, "abbe_number": 19, "onset_of_direct_absorption_at_1_per_μm_eV": 3.44, "onset_above_band_gap_eV": 0.22, "onset_of_direct_absorption_at_10_per_μm_eV": 4.62, "direct_absorption_at_589_nm_per_μm": 0, "efficiency_of_an_ideal_solar_cell_0.5_μm_thick_by_direct_absorption_percent": 1.3}, "structure": {"cell": {"a": 8.728, "c": 6.183}, "sites": [["Cs", "6h", 0.37, 0.1089, 0.25], ["Os", "2c", "1/3", "2/3", 0.25], ["N", "6h", 0.1461, 0.6924, 0.25]], "relaxed_in": "r²SCAN+rVV10", "starting_structure": "a calculated one, made by putting other elements into a structure from the Materials Project or the Crystallography Open Database and relaxing it with the learned potential PET-OMat"}, "ground_state": {"method": "r²SCAN+rVV10", "program": "dft", "energy_above_hull_meV_per_atom": 0, "magnetic_order": "none"}, "notes_on_the_results": {"notes": ["Every transition is moved up by 0.87 eV, which makes the least direct gap 3.21 eV, as in HSE06. That is also its band gap.", "The transition across r²SCAN+rVV10's least direct gap, at Γ, is forbidden or nearly so: its Kane energy 2|p|²/m is under 0.01 eV. The first transition at that point whose mean Kane energy is 1 eV or more lies 1.65 eV higher.", "Some polarisation reaches 1 per μm at 3.42 eV, and at 3.78 eV all of them do, a spread of 0.35 eV. By axis, it is first reached at 3.42 eV across c and 3.78 eV along c. In between, the strongest absorption falls back to 1.1 per μm, at 3.67 eV.", "Up to 10 eV, the mean ε₂, smoothed by 0.1 eV, has peaks of 6.1 at 4.9 eV, 4.5 at 6.0 eV and 7.8 at 7.0 eV."]}, "run_times": {"this_property": ["HSE06 single point with band energies (14 atoms, 36 k-points, bands at 2 k-points): 34 s on 16 vCPUs (Intel Xeon).", "r²SCAN+rVV10 single point with independent-particle optics (14 atoms, 80 k-points, 140 bands, k·p interpolation between the k-points): 59 s on 4 vCPUs (Intel Xeon).", "r²SCAN+rVV10 single point with independent-particle optics (14 atoms, 80 k-points, 1 k-point for the optics, 37 empty bands): 36 s on 4 vCPUs (Intel Xeon).", "Together these used 15 vCPU-minutes."]}}